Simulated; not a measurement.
{"formula": "AgHg2InTe4", "space_group": "I-42m", "property": "refractive index and optical absorption", "method": {"name": "r²SCAN with spin–orbit coupling, by independent particles, without excitons, local fields or phonons", "program": "dft"}, "notes": ["Optical spectrum by independent particles, in the DFT code with r²SCAN and spin–orbit coupling, on the structure that r²SCAN+rVV10 relaxed, without excitons, local fields or phonons. Each transition is smeared by 0.1 eV, which limits how well an onset is placed.", "The remaining notes are on the crystal's structure and ground state.", "r²SCAN+rVV10 puts Cu's and Ag's filled d levels too high, so such a compound's gap is typically 0.6 to 1.1 eV too narrow, and can close."], "caution": "Some of these results are doubtful; see the notes after them.", "structure": {"cell": {"a": 6.501, "c": 12.904}, "sites": [["Ag", "2a", 0, 0, 0], ["Hg", "4d", 0, 0.5, 0.25], ["In", "2b", 0, 0, 0.5], ["Te", "8i", 0.2475, 0.2475, 0.1223]], "relaxed_in": "r²SCAN+rVV10", "starting_structure": "a calculated one, made by putting other elements into a structure from the Materials Project or the Crystallography Open Database and relaxing it with the learned potential PET-OMat"}, "values": {"refractive_index_at_589_nm": null, "onset_of_direct_absorption_at_1_per_μm_eV": null}, "ground_state": {"method": "r²SCAN+rVV10", "program": "dft", "energy_above_hull_meV_per_atom": 1, "magnetic_order": "none"}, "notes_on_the_results": {"notes": ["Since the spectrum couldn't be moved to HSE06's gap, none of the figures in these notes is given as a value.", "The coupling has inverted r²SCAN's bands, as their symmetry shows, so the gap has closed and opened again. A shift would move such a gap the wrong way. So the spectrum isn't moved to HSE06's gap. r²SCAN's least direct gap is 0.02 eV with the coupling and 0.08 without, and its band gap 0.01 and 0.08.", "Averaged over polarisations, absorption reaches 1 per μm (10⁴ cm⁻¹) at 0.10 eV, which is 0.09 eV above the band gap of 0.01 eV, and 10 per μm at 1.50 eV. At 589 nm (2.10 eV) it is 33 per μm.", "The polarisations' onsets lie close together: their spread, from where one reaches 1 per μm to where all do, is 0.08 eV.", "Up to 7 eV, the mean ε₂ has peaks of 5.9 at 0.1 eV, 3.0 at 0.6 eV, 9.6 at 2.1 eV and 9.5 at 4.8 eV.", "With the ions held, the mean permittivity is 24.06 in the static limit, for a long-wave index of 4.90 and a birefringence of 1.738. At 589 nm the mean refractive index is 3.31 (3.36 across c and 3.20 along c), with a birefringence of 0.158. That photon's energy lies above the direct gap, so the index there is the real part of a complex one, and can change fast with the wavelength. The mean index doesn't rise from 656 nm to 486, where it is 3.45 and 2.91, so it has no Abbe number.", "Sunlight (AM1.5G) offers 69.0 mA/cm² above the band gap of 0.01 eV, of which a film 500 nm thick on a mirror, with no reflection at its front, absorbs 66.4. With only the radiative loss of a perfect absorber with that gap, the film's efficiency would be 0.1%.", "Without the coupling, by the same functional and shift, absorption would reach 1 per μm at 0.08 eV, which is at its band gap of 0.08 eV; at 589 nm the absorption would be 35 per μm and the index 3.33; the film's efficiency would be 0.1%.", "With the coupling the unshifted direct gap is under 0.15 eV. In this sum one k-point at so narrow a gap stands for its whole cell of the mesh, or is missed, so the absorption near the edge and the permittivity can be out several times over."], "on_the_method": {"known_error": "Our tests don't cover a spectrum that fails its checks."}}, "run_times": {"this_property": ["r²SCAN single point, 2 runs (8 atoms): 6 s (32 k-points) and 24 s (392 k-points) on 4 vCPUs (AMD EPYC).", "r²SCAN single point with band energies (8 atoms, 200 k-points, bands at 90 k-points): 16 s on 16 vCPUs (AMD EPYC).", "r²SCAN single point with band energies, 2 runs (8 atoms, 200 k-points, bands at 3 k-points): 16 to 18 s each on 4 vCPUs (AMD EPYC).", "HSE06 single point, 2 runs (8 atoms, 75 k-points): 34 to 97 s each on 16 vCPUs.", "HSE06 single point with band energies (8 atoms, 75 k-points, bands at 3 k-points): 61 s on 16 vCPUs (AMD EPYC).", "r²SCAN+SOC single point with band energies (8 atoms, 5×5×5 k-mesh, with a search for the band edges): 71 s on 16 vCPUs (AMD EPYC).", "r²SCAN+SOC ground state and band symmetries (8 atoms, 4×4×4 k-mesh): 58 s on 16 vCPUs (AMD EPYC).", "r²SCAN+SOC single point with independent-particle optics (8 atoms, 6×6×6 k-mesh, 12×12×12 k-mesh for the optics, 96 empty bands): 23 min on 16 vCPUs (AMD EPYC).", "r²SCAN single point with independent-particle optics (8 atoms, 6×6×6 k-mesh, 12×12×12 k-mesh for the optics, 48 empty bands): 63 s on 16 vCPUs (AMD EPYC).", "r²SCAN single point with independent-particle optics (8 atoms, 245 k-points, 48 empty bands): 7.0 min on 4 vCPUs (Intel Xeon).", "Together these used 8.5 vCPU-hours."]}}